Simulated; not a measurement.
{"property": "hyperfine couplings of a paramagnetic defect, as ESR and ENDOR would see them", "host": "4H-SiC", "formula": "SiC", "defect": "Cd on a site of Si", "symbol": "Cd_Si", "charge": 0, "spin_S": "1", "lies_on": "the hexagonal site of Si", "method": "Every coupling is calculated by DFT, and not measured, in the plane-wave PAW program VASP 6.6.1 (a patched build), with the tensors as in Szász, Hornos, Marsman and Gali (Phys. Rev. B 88, 075202). Each is under its method's name: the screened hybrid HSE06; DD-PBE0, an unscreened hybrid with a share of 1/ε∞ = 0.151 of exact exchange (with ε∞ from r²SCAN in our DFT code); the meta-GGA r²SCAN; or the GGA PBEsol. With less exact exchange a trapped carrier tends to spread further. The cell has 160 sites, on r²SCAN's lattice from our DFT code, with the Γ point alone, a cutoff of 400 eV and the PAW files C, Cd_GW and Si_GW. The starting structure and the spin came from an earlier search over sites, shapes and spins, in r²SCAN and HSE06 in our DFT code. That state was first relaxed more tightly in HSE06 in that program. HSE06 relaxed it at that spin, aiming at forces under 0.05 eV/Å. Each method was then made self-consistent at that one structure and spin, from HSE06's orbitals. To show the one k-point's error, which is probably smaller in the hybrids, PBEsol was also run on a 2×2×2 Monkhorst–Pack mesh. The contact term includes VASP's perturbative term for the core's polarisation at C, which VASP finds with a GGA's potential in every method. It leaves out the frozen core's polarisation at Cd and Si. The calculation is scalar-relativistic, with no spin–orbit coupling, and so has no g shift and no orbital term. It has no vibrations either. Nuclear spins, moments and abundances are from EasySpin's table, after Stone (IAEA INDC(NDS)-0658 and 0650).", "lab_check": "For nuclei other than transition-metal guests' own, the method passed its check against 73 measured couplings of 45 centres: HSE06's median error in a coupling's size was 7%, with 65 within 30%. DD-PBE0's was 7%, r²SCAN's 10% and PBEsol's 19%. HSE06's median error in 16 measured quadrupole couplings' sizes was 8%, and 58 of 71 centres had the point group of their source's model. Signs weren't checked, and many of the measured values were read from abstracts or from others' tables. Another 8 measured centres have no finished calculation.", "known_error": "In tests in HSE06 on a few centres, the largest coupling of the atom with the most spin changed by up to 7% in a cell twice as large (5 centres, in SiC, AlN, Si₃N₄ and HfO₂), by up to 3% with a higher cutoff and finer grids (9 centres), and by under 1% when relaxed further (10). In the first two of those tests, weaker couplings changed by up to 11% and 6%. All of those were at the Γ point. For five more centres in smaller cells of InGaZnO₄, In₂O₃ and ZnO, three of them at a mean-value point, the higher cutoff and finer grids changed none by over 4%. In narrower gaps the spin reaches further, and the errors are larger: for Se⁺ in Si, in PBEsol, 512 sites on a mesh changed the nearest Si's coupling by about 20%, and a weaker one by over a factor of two. Each PAW file was tested on a few small radicals or free ions, against all-electron X2C in PySCF in the same functional, with the coupling's operator by our own code. Each isotope below has VASP's error in a for the worst test with s-like spin, and for the worst with pure p or d spin, whose a comes from polarisation alone, where there was such a test. Those errors are percentages of the all-electron HSE06 value, and a positive one lies on the side away from zero. With p or d spin, much of r²SCAN's and PBEsol's difference from HSE06 in a is this error in the core's treatment, so b and the atoms' spins compare the functionals more fairly. The field gradients weren't tested in that way. Quadrupole couplings of B, Zn, Ga, Ge and In may be somewhat off. Searching 47 defects again, with three times the random moves, found a state that was over 0.1 eV lower at 5 of their 154 stable charges (3%), all in oxides.", "definitions": "Couplings are for H = S·A·I, with the state's whole spin S, and include the sign of the isotope's magnetic moment. The isotropic part a is the contact term. The axial part b is half of the dipolar principal value of largest size, so an axial tensor has a + 2b along its axis and a − b across it. At g = 2, 28.0 MHz splits a line by 1 mT. Vzz is the electric field gradient's principal value of largest size, and η is |Vxx − Vyy|/|Vzz|. In the methods other than HSE06, b and Vzz are from the principal values whose axes lie nearest to HSE06's. An atom's spin is the net spin, in electrons, of all the space that is nearer to it than to any other atom, so a vacancy's is shared among its neighbours. The parts by angular momentum are those within its PAW sphere, which misses much of a diffuse orbital and can take in some of a neighbour's. Places are in Å from the defect's middle. They and the axes are in the Cartesian frame of the primitive cell below. A small v is a vacancy.", "structure_in_HSE06": {"in_words": "One Cd lies on a 4-fold site of Si, with 4 C at 2.11 to 2.19 Å.", "atoms_as_element_x_y_z_spin": ["Cd 0.00 0.00 0.00 0.15", "C 0.01 0.00 2.11 0.02", "C 0.00 -2.03 -0.80 0.41", "C -1.76 1.01 -0.80 0.41", "C 1.77 1.02 -0.79 0.41"]}, "spin_on_all_atoms_by_element": {"HSE06": {"C": 1.77, "Cd": 0.15, "Si": 0.08}, "DD-PBE0": {"C": 1.74, "Cd": 0.15, "Si": 0.1}, "r²SCAN": {"C": 1.78, "Cd": 0.15, "Si": 0.07}, "PBEsol": {"C": 1.69, "Cd": 0.15, "Si": 0.16}, "PBEsol on the mesh": {"C": 1.67, "Cd": 0.16, "Si": 0.17}}, "isotopes": {"¹¹¹Cd": {"I": "1/2", "γ/2π_MHz/T": -9.069, "natural_abundance_percent": 12.8, "tests_on_radicals": {"with s-like spin": {"all_electron_a_in_HSE06_MHz": -3658, "VASP's_error_percent": {"HSE06": -2, "r²SCAN": -4, "PBEsol": 2}}, "VASP's_error_in_b_in_HSE06_percent": 3}}, "¹³C": {"I": "1/2", "γ/2π_MHz/T": 10.708, "natural_abundance_percent": 1.07, "tests_on_radicals": {"with s-like spin": {"all_electron_a_in_HSE06_MHz": 288, "VASP's_error_percent": {"HSE06": 1, "r²SCAN": 9, "PBEsol": 5}}, "with pure p spin": {"all_electron_a_in_HSE06_MHz": 83.2, "VASP's_error_percent": {"HSE06": 5, "r²SCAN": 40, "PBEsol": 19}}, "VASP's_error_in_b_in_HSE06_percent": 3}}, "²⁹Si": {"I": "1/2", "γ/2π_MHz/T": -8.465, "natural_abundance_percent": 4.6832, "tests_on_radicals": {"with s-like spin": {"all_electron_a_in_HSE06_MHz": -416, "VASP's_error_percent": {"HSE06": 1, "r²SCAN": -5, "PBEsol": 2}}, "with pure p spin": {"all_electron_a_in_HSE06_MHz": -145, "VASP's_error_percent": {"HSE06": 3, "r²SCAN": -15, "PBEsol": 8}}, "VASP's_error_in_b_in_HSE06_percent": -1}}}, "about_the_shells": "No symmetry was imposed on the runs. The approximate point group has those of the crystal's operations that keep the nearby atoms within 0.07 Å (0.2 Å in a flexible network, if its bonds match), and the main spins and their couplings within 15%, in HSE06 or on a mesh if one was run. Spins and tensors are averaged over it, since the supercell and its k-point often have less symmetry than the defect. Where they split like nuclei by more than that, the group found is too low. A shell is the nuclei of one element that lie about as far from the defect's middle and whose principal values match within about 5% of the largest, by symmetry or by chance. Its values are their mean, and its place, neighbours and axis are those of one of them. Only the defect's own atoms, those with the most spin and the most strongly coupled are given, and none that lies nearly as close to the defect's image in the next cell. The values are for one frozen structure, whose spin can be gathered on fewer atoms than ESR finds. A real centre that hops or tunnels between like distortions shows their average, and one on another of the host's sites may differ.", "approximate_point_group": "C3v", "shells": [{"nucleus": "¹¹¹Cd", "count": 1, "role": "the defect's own", "place_Å": "0.00 0.00 0.00", "from_the_nearest_atom_with_the_most_spin_Å": 2.18, "neighbours": "4 C at 2.11 to 2.19 Å", "spin_on_each_atom": {"HSE06": 0.151, "DD-PBE0": 0.153, "r²SCAN": 0.148, "PBEsol": 0.15, "PBEsol on the mesh": 0.159}, "spin_in_its_sphere_in_HSE06": {"s": -0.021, "p": 0.133, "d": 0.066, "f": 0.007}, "isotropic_a_MHz": {"HSE06": 327, "DD-PBE0": 263, "r²SCAN": 274, "PBEsol": 118, "PBEsol on the mesh": 122}, "axial_b_MHz": {"HSE06": 41.3, "DD-PBE0": 39.4, "r²SCAN": 38.2, "PBEsol": 33.8, "PBEsol on the mesh": 32.7}, "principal_values_in_HSE06_MHz": [409, 285, 285], "axis_of_b_in_HSE06": "0.00 0.00 1.00"}, {"nucleus": "¹³C", "count": 3, "role": "the one with the most spin in HSE06", "place_Å": "1.77 1.02 -0.79", "neighbours": "3 Si at 1.85 Å and 1 Cd at 2.19 Å", "spin_on_each_atom": {"HSE06": 0.408, "DD-PBE0": 0.383, "r²SCAN": 0.387, "PBEsol": 0.318, "PBEsol on the mesh": 0.324}, "spin_in_its_sphere_in_HSE06": {"s": 0.012, "p": 0.223}, "isotropic_a_MHz": {"HSE06": 17.6, "DD-PBE0": 14.8, "r²SCAN": 29.0, "PBEsol": 11.1, "PBEsol on the mesh": 11.8}, "core's_part_of_a_in_HSE06_MHz": -23.1, "axial_b_MHz": {"HSE06": 18.8, "DD-PBE0": 17.6, "r²SCAN": 18.3, "PBEsol": 13.9, "PBEsol on the mesh": 14.3}, "principal_values_in_HSE06_MHz": [55.2, -2.39, 0.04], "axis_of_b_in_HSE06": "0.84 0.49 -0.23"}, {"nucleus": "¹³C", "count": 6, "place_Å": "-3.09 3.57 -0.68", "from_the_nearest_atom_with_the_most_spin_Å": 2.89, "neighbours": "4 Si at 1.88 to 1.89 Å", "spin_on_each_atom": {"HSE06": 0.054, "DD-PBE0": 0.056, "r²SCAN": 0.057, "PBEsol": 0.059, "PBEsol on the mesh": 0.052}, "spin_in_its_sphere_in_HSE06": {"s": 0.003, "p": 0.033}, "isotropic_a_MHz": {"HSE06": 5.85, "DD-PBE0": 5.29, "r²SCAN": 7.73, "PBEsol": 4.44, "PBEsol on the mesh": 6.17}, "core's_part_of_a_in_HSE06_MHz": -3.37, "axial_b_MHz": {"HSE06": 3.04, "DD-PBE0": 3.1, "r²SCAN": 3.19, "PBEsol": 3.07, "PBEsol on the mesh": 2.71}, "principal_values_in_HSE06_MHz": [11.9, 2.92, 2.7], "axis_of_b_in_HSE06": "-0.65 0.75 -0.13"}, {"nucleus": "²⁹Si", "count": 6, "place_Å": "3.12 0.00 -0.04", "from_the_nearest_atom_with_the_most_spin_Å": 1.85, "neighbours": "4 C at 1.85 to 1.89 Å", "spin_on_each_atom": {"HSE06": 0.008, "DD-PBE0": 0.01, "r²SCAN": 0.007, "PBEsol": 0.013, "PBEsol on the mesh": 0.014}, "spin_in_its_sphere_in_HSE06": {"s": -0.002, "p": -0.004, "d": 0.01}, "isotropic_a_MHz": {"HSE06": 11.0, "DD-PBE0": 9.51, "r²SCAN": 9.75, "PBEsol": 6.14, "PBEsol on the mesh": 4.86}, "axial_b_MHz": {"HSE06": -0.5, "DD-PBE0": -0.53, "r²SCAN": -0.51, "PBEsol": -0.54, "PBEsol on the mesh": -0.48}, "principal_values_in_HSE06_MHz": [11.7, 11.2, 9.95], "axis_of_b_in_HSE06": "0.89 -0.41 0.22"}, {"nucleus": "²⁹Si", "count": 3, "place_Å": "0.00 -1.80 -2.62", "from_the_nearest_atom_with_the_most_spin_Å": 1.84, "neighbours": "4 C at 1.84 to 1.88 Å", "spin_on_each_atom": {"HSE06": -0.001, "DD-PBE0": 0.0, "r²SCAN": -0.002, "PBEsol": 0.004, "PBEsol on the mesh": 0.004}, "spin_in_its_sphere_in_HSE06": {"s": -0.002, "p": -0.006, "d": 0.006}, "isotropic_a_MHz": {"HSE06": 11.0, "DD-PBE0": 9.73, "r²SCAN": 10.3, "PBEsol": 7.19, "PBEsol on the mesh": 7.18}, "axial_b_MHz": {"HSE06": 0.15, "DD-PBE0": 0.14, "r²SCAN": 0.2, "PBEsol": 0.13, "PBEsol on the mesh": 0.13}, "principal_values_in_HSE06_MHz": [11.3, 10.9, 10.8], "axis_of_b_in_HSE06": "0.00 -0.53 0.85"}, {"nucleus": "¹³C", "count": 3, "place_Å": "0.00 -3.58 -3.23", "from_the_nearest_atom_with_the_most_spin_Å": 2.88, "neighbours": "4 Si at 1.88 Å", "spin_on_each_atom": {"HSE06": 0.028, "DD-PBE0": 0.029, "r²SCAN": 0.03, "PBEsol": 0.032, "PBEsol on the mesh": 0.034}, "spin_in_its_sphere_in_HSE06": {"s": 0.001, "p": 0.016}, "isotropic_a_MHz": {"HSE06": 3.12, "DD-PBE0": 2.8, "r²SCAN": 3.97, "PBEsol": 2.25, "PBEsol on the mesh": 2.79}, "core's_part_of_a_in_HSE06_MHz": -1.67, "axial_b_MHz": {"HSE06": 1.61, "DD-PBE0": 1.67, "r²SCAN": 1.74, "PBEsol": 1.7, "PBEsol on the mesh": 1.83}, "principal_values_in_HSE06_MHz": [6.34, 1.56, 1.45], "axis_of_b_in_HSE06": "0.00 0.84 0.55"}, {"nucleus": "¹³C", "count": 1, "place_Å": "0.01 0.00 2.11", "from_the_nearest_atom_with_the_most_spin_Å": 3.54, "neighbours": "3 Si at 1.82 Å and 1 Cd at 2.11 Å", "spin_on_each_atom": {"HSE06": 0.019, "DD-PBE0": 0.023, "r²SCAN": 0.023, "PBEsol": 0.033, "PBEsol on the mesh": 0.045}, "spin_in_its_sphere_in_HSE06": {"s": -0.001, "p": 0.01}, "isotropic_a_MHz": {"HSE06": -3.37, "DD-PBE0": -2.77, "r²SCAN": -1.77, "PBEsol": -1.35, "PBEsol on the mesh": -0.88}, "core's_part_of_a_in_HSE06_MHz": -1.16, "axial_b_MHz": {"HSE06": -0.93, "DD-PBE0": -0.91, "r²SCAN": -0.97, "PBEsol": -0.88, "PBEsol on the mesh": -0.21}, "principal_values_in_HSE06_MHz": [-5.22, -2.44, -2.44], "axis_of_b_in_HSE06": "0.00 0.00 1.00"}, {"nucleus": "²⁹Si", "count": 3, "place_Å": "1.54 0.89 2.53", "from_the_nearest_atom_with_the_most_spin_Å": 3.33, "neighbours": "4 C at 1.82 to 1.90 Å", "spin_on_each_atom": {"HSE06": 0.004, "DD-PBE0": 0.004, "r²SCAN": 0.004, "PBEsol": 0.005, "PBEsol on the mesh": 0.006}, "spin_in_its_sphere_in_HSE06": {"p": 0.002, "d": 0.001}, "isotropic_a_MHz": {"HSE06": -1.61, "DD-PBE0": -1.61, "r²SCAN": -1.83, "PBEsol": -1.52, "PBEsol on the mesh": -1.28}, "axial_b_MHz": {"HSE06": -0.45, "DD-PBE0": -0.48, "r²SCAN": -0.48, "PBEsol": -0.54, "PBEsol on the mesh": -0.58}, "principal_values_in_HSE06_MHz": [-2.51, -1.34, -0.98], "axis_of_b_in_HSE06": "0.84 0.48 0.26"}], "zero_field_splitting": {"about": "It's for H = D(Sz² − S(S+1)/3) + E(Sx² − Sy²), and has only the electrons' magnetic dipole interaction, in one spin-polarised determinant. That leaves out spin–orbit coupling, which matters beside heavier atoms, or where two spins share one atom or a diatomic. It isn't corrected for spin contamination, which can change it by tens of per cent. A D or an E under about 150 MHz can be wholly the supercell's, and where E is near D/3, D's sign means little. Unless symmetry makes it zero, a small E beside a large D is rough, and is given only as a bound. It missed its check against 8 measured centres in diamond, SiC and h-BN: HSE06's median error in D's size was 42%, with 6 too large, and PBEsol's was 23%.", "D_MHz": {"HSE06": 1750, "DD-PBE0": 1691, "r²SCAN": 1764, "PBEsol": 1538}, "size_of_E_MHz": {"HSE06": 0, "DD-PBE0": 0, "r²SCAN": 0, "PBEsol": 0}, "axis_in_HSE06": "0.00 0.00 1.00"}, "agreement_between_methods": {"about": "Each is against HSE06. The overlap is 1 − Σ|s − s′|/Σ(|s| + |s′|) over all atoms, and is 1 where their spins are the same. The counts and the mean are over the shells above that have a principal value of 5 MHz or more in HSE06, and the mean is of the changes' sizes, in the principal value whose axis lies nearest to that of HSE06's largest.", "DD-PBE0": {"overlap_of_the_atoms'_spins": 0.96, "shells_with_the_same_sign_of_a": "7 of 7", "same_strongest_shell": true, "mean_change_in_the_largest_principal_value_percent": 10}, "r²SCAN": {"overlap_of_the_atoms'_spins": 0.96, "shells_with_the_same_sign_of_a": "7 of 7", "same_strongest_shell": true, "mean_change_in_the_largest_principal_value_percent": 16}, "PBEsol": {"overlap_of_the_atoms'_spins": 0.87, "shells_with_the_same_sign_of_a": "7 of 7", "same_strongest_shell": true, "mean_change_in_the_largest_principal_value_percent": 32}}, "host_crystal": {"space_group": "P6_3mc", "primitive_cell_Å": ["3.0779 0.0000 0.0000", "-1.5390 2.6655 0.0000", "0.0000 0.0000 10.0772"], "supercell_matrix": [[0, 4, 0], [2, -1, -1], [-5, -2, 0]], "nearest_image_Å": 12.3}, "run_times": ["a rough start in PBEsol or PBEsol+U, an HSE06 relaxation, and the couplings in HSE06 and then in the three other methods, and in PBEsol on a mesh, in VASP (160 atoms): 5,426 s on 16 vCPUs (AMD EPYC)."]}